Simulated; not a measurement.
{"formula": "Cs3Fe2Br9", "space_group": "P6_3/mmc", "property": "band gap and magnetic moments under pressure", "method": {"name": "r²SCAN+U+rVV10 (U = 2.5 eV on Fe), from cells of slightly less and more volume with the shape and atoms relaxed, at 0 K", "program": "dft", "known_error": "In our tests of r²SCAN on nine mostly stiff crystals without moments, the gap's dE/d ln V was on average 1.0 eV from the measured one and its dE/dP 7 meV per GPa, though a soft crystal's error per GPa can be many times that, and those tests say nothing of a magnet's slopes."}, "notes": ["The remaining notes are on the crystal's structure and ground state.", "In our tests on five chlorides and bromides, the gap in r²SCAN with a U was up to 1.5 eV too narrow.", "r²SCAN+U+rVV10 can choose the wrong magnetic order, or give one to a crystal that really has none."], "caution": "Some of these results are doubtful; see the notes after them.", "values": {"gap_slope_with_pressure_meV_per_GPa": -41.2, "gap_slope_with_log_volume_eV": 0.65, "least_direct_gap_slope_with_log_volume_eV": 0.58, "log_moment_slope_with_log_volume": 0.05, "hydrostatic_bulk_modulus_GPa": 15.9}, "structure": {"cell": {"a": 7.524, "c": 18.628}, "sites": [["Cs", "2b", 0, 0, 0.25], ["Cs", "4f", "1/3", "2/3", 0.0802], ["Fe", "4f", "1/3", "2/3", 0.6548], ["Br", "6h", 0.5113, 0.0226, 0.25], ["Br", "12k", 0.1715, 0.343, 0.5875]], "relaxed_in": "r²SCAN+U+rVV10 (U = 2.5 eV on Fe)", "starting_structure": "a measured one from the Crystallography Open Database"}, "ground_state": {"method": "r²SCAN+U+rVV10", "program": "dft", "energy_above_hull_meV_per_atom": 0, "band_gap_eV": 1.84, "magnetic_order": "antiferromagnetic"}, "notes_on_the_results": {"notes": ["With 2% less and more volume (steps of 0.02 in ln V), and the shape and atoms relaxed, in the same magnetic order, the pressure changes by +0.34 and −0.29 GPa, which is a bulk modulus of 15.9 GPa. Each 1% of volume changes a by 0.33% and c by 0.34%.", "The r²SCAN+U+rVV10 gap changes by −13 meV when squeezed and by +13 meV when stretched, so dE/d ln V is 0.65 eV and dE/dP is −41.2 meV per GPa.", "The least direct gap changes by −12 meV when squeezed and by +11 meV when stretched, so its dE/d ln V is 0.58 eV and its dE/dP is −36.7 meV per GPa.", "The integral of the spin density's size, which is 0.71 μB per atom, changes by −0.10% when squeezed and by +0.09% when stretched, so d ln m/d ln V is 0.05.", "A slope of under 1 eV in the volume is within the method's error, so even its sign is unsure."]}, "run_times": {"this_property": ["r²SCAN+U+rVV10 relaxation in a fixed cell, 6 runs (56 atoms, 30 k-points, spin-polarised): from 68 s (1 step) to 2.1 min (4 steps) on 16 vCPUs (AMD EPYC), summing to 10 min.", "r²SCAN+U+rVV10 single point with band energies, 3 runs (56 atoms, 30 k-points, bands at 22 k-points, spin-polarised): 2.0 to 2.1 min each on 16 vCPUs (AMD EPYC), summing to 6.2 min.", "Together these used 4.3 vCPU-hours."]}}